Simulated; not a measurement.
{"material": "amorphous SiO₂/largely crystalline HfO₂ with an oxide layer of Tl, at 3.6×10¹⁴ cations/cm²", "family": "thinner and thicker dipole layers between amorphous silica and largely crystalline hafnia", "design": {"dopant": "Tl", "codopant": null, "share": 50, "cations": 4}, "added_cations_1e14_per_cm2": {"Tl": 3.63}, "method": "Learned potentials made this structure. NEP89 quenched the two films, and PET-MAD relaxed them, and then, with every mass set to 25 u, melted the middle of the stack at 5000 K, held it at 3200 K for 4.5 ps, cooled it to 1400 K in 9 ps and then to 100 K, and relaxed it. r²SCAN at 500 eV (PAW, Γ point, dipole correction) then relaxed it for up to 12 steps, towards 0.12 eV/Å. Atoms tagged 0 stayed where the potentials put them, and those tagged 2 moved as one body. The undoped stacks' and crystalline oxides' values were calculated beforehand in the DFT code, with the same PAW files. A threshold shift is the vacuum step of a blank, which is the same stack with a layer of HfO₂, less this stack's. The blank's layer has as many cations as this one. What HSE06 adds to the blank is taken from a blank with eight. No cell was tested for whether bonds still join the silica to the hafnia.", "check_against_measurements": "At this dose the method failed its check. With La, Al and Y, mean shifts from the blank were 0.165 V off, where predicting no shift gives 0.166, though the three came out in the measured order. From the stack with no layer, which wasn't the check's zero, they were 0.05 V off. The measured values were interpolated or scaled from other doses, and the other elements and quantities are unchecked at this one. No measured shift was compared for Tl.", "limits": "There is no silicon channel, gate metal or fixed charge, and the layer was put at the interface by hand. The potentials have no explicit long-range electrostatics. PET-MAD's energies favour large dipoles more than r²SCAN's do, so it probably exaggerates differences between layers. The slab's free faces can set its gap. The melt's height is fixed by an assumed volume for each oxide, which the added thickness mostly repeats.", "note": "This is one small glass. Its step scatters from glass to glass by 0.6 to 1.2 V, depending on the layer, so only the mean of many is a prediction. A state's shares are as the DFT code divides it among the atoms, and another division would give other shares.", "zero_of_the_shifts": "The blank only adds HfO₂ to HfO₂, which should shift nothing, yet its vacuum step lies 0.21 ± 0.05 V from that of the stack with no layer, for an unknown cause. So the zero of these shifts is unsure by about that much, and those from the blank were mostly more negative than the measured ones.", "threshold_shift_of_all_cells_V": {"mean": -0.675, "standard_error": 0.078, "cells": 127, "mean_from_the_stack_with_no_layer": -0.463}, "r2SCAN": {"vacuum_step_hafnia_less_silica_eV": 0.215, "slab_gap_eV": 3.383, "highest_filled_state_shares": {"O": 0.61, "Si": 0.0, "Hf": 0.02, "Tl": 0.36}, "lowest_empty_state_shares": {"O": 0.36, "Si": 0.02, "Hf": 0.09, "Tl": 0.54}, "threshold_shift_V": -1.603, "largest_force_left_eV_per_angstrom": 0.426, "dopants": {"Tl": {"effective_coordination_number": 2.07, "oxygen_bond_angstrom": 2.455, "share_of_its_oxygens_on_Si": 0.5, "share_of_its_oxygens_on_Hf": 0.62}}, "Si_O_Si_bridges": 47, "oxygens_on_one_Si": 2, "O_O_bonds": 0}, "structure_from_the_learned_potentials": {"cell_angstrom": [10.5, 10.5, 28.0], "elements": "O O Si O Si O O O O O Si Si O O O O O O O Si O O Si O O O O O Si O O O O Si O Si O Si O O Si O O O Si O O O Si O Si Si Si Si Si O O O O O O O O O Si Si Si Si O Si O Si O O O Hf O O O O O O O Hf Hf O O O O O Hf Hf O O O O O O Hf Hf O O Hf O Hf O O Hf Hf O Hf Hf O O Hf O Hf O O Hf O O O O O O Hf O Hf O O Hf O O O Hf O Hf Hf O O Hf Hf O Tl O O Tl Tl Tl", "tags": "111011001000011111000100110010101011101010011011010000000011000001111111212212121112222111212211112111111221122112221222212122221122111211222112111111", "positions_angstrom": [[2.342, 3.416, 11.956], [10.232, 4.714, 9.6], [2.184, 0.642, 9.574], [2.556, 7.418, 8.777], [1.464, 2.015, 11.986], [8.159, 1.256, 12.907], [2.048, 0.667, 7.95], [3.734, 3.728, 6.017], [1.738, 9.574, 9.892], [0.396, 8.59, 7.733], [4.088, 7.032, 8.427], [5.14, 9.681, 6.898], [4.251, 5.845, 7.34], [2.209, 0.914, 12.81], [4.593, 9.998, 11.407], [8.199, 3.832, 12.453], [0.181, 7.38, 10.021], [0.845, 5.596, 11.785], [7.866, 5.01, 7.628], [4.957, 4.532, 6.701], [5.914, 10.472, 8.1], [8.268, 10.485, 9.285], [1.022, 4.642, 8.59], [4.654, 8.32, 7.637], [6.318, 1.383, 10.33], [6.613, 8.857, 10.351], [7.579, 8.41, 7.928], [7.849, 2.363, 8.367], [8.982, 2.412, 12.197], [9.134, 9.117, 5.856], [0.018, 2.474, 12.632], [1.551, 3.405, 7.679], [7.192, 4.239, 9.992], [1.189, 8.236, 9.081], [6.609, 9.768, 13.018], [10.212, 5.972, 10.664], [5.186, 7.676, 12.246], [7.139, 3.821, 8.447], [3.514, 5.709, 11.844], [9.204, 5.132, 5.485], [2.24, 4.872, 11.305], [6.347, 9.361, 5.822], [3.873, 10.435, 6.225], [2.248, 4.876, 9.664], [5.847, 9.06, 11.773], [7.524, 7.031, 5.741], [6.148, 5.409, 11.927], [1.175, 1.6, 10.404], [2.306, 0.413, 6.367], [3.656, 1.295, 10.075], [7.704, 5.474, 6.079], [7.001, 9.549, 8.923], [0.225, 5.644, 5.872], [2.143, 3.384, 6.137], [7.676, 8.526, 6.303], [5.615, 3.677, 7.918], [6.231, 4.824, 5.673], [2.024, 1.841, 5.633], [4.89, 6.622, 9.787], [8.942, 2.108, 10.63], [0.423, 7.21, 5.416], [0.58, 5.734, 7.466], [1.295, 9.807, 5.701], [1.266, 4.502, 5.308], [0.193, 8.676, 6.141], [4.926, 6.334, 11.388], [7.579, 4.893, 11.393], [7.828, 1.469, 9.694], [8.709, 6.07, 11.258], [6.688, 0.87, 13.482], [5.407, 1.596, 12.633], [4.911, 1.065, 11.109], [9.132, 6.914, 20.858], [2.104, 2.753, 16.969], [7.382, 9.667, 22.631], [5.635, 8.378, 22.251], [3.835, 0.293, 19.053], [2.136, 4.394, 20.668], [2.109, 0.287, 17.05], [3.886, 1.984, 22.69], [0.302, 6.982, 15.194], [6.766, 1.265, 15.015], [7.354, 5.507, 19.022], [9.138, 3.135, 22.256], [0.384, 0.55, 21.157], [5.64, 4.386, 20.671], [0.388, 1.984, 22.685], [2.286, 8.019, 16.98], [0.347, 0.316, 19.007], [5.509, 0.298, 17.129], [9.133, 8.379, 22.25], [9.092, 9.429, 18.495], [3.879, 9.668, 22.626], [7.383, 7.226, 22.678], [5.432, 2.782, 16.869], [3.902, 8.275, 18.887], [3.854, 3.016, 18.852], [5.645, 7.977, 17.023], [7.384, 5.795, 21.151], [7.316, 1.501, 17.088], [7.391, 0.309, 18.891], [9.2, 2.745, 16.886], [5.639, 9.408, 18.561], [0.362, 3.01, 18.818], [2.125, 9.387, 18.516], [3.881, 7.228, 22.677], [3.884, 4.424, 22.623], [2.093, 4.185, 18.521], [0.366, 1.58, 17.412], [0.379, 9.669, 22.622], [3.882, 5.797, 21.151], [7.364, 6.829, 17.474], [9.057, 5.547, 17.041], [7.388, 1.982, 22.692], [3.884, 0.55, 21.163], [0.386, 4.425, 22.619], [3.904, 6.846, 17.461], [5.638, 9.637, 20.673], [2.134, 6.917, 20.854], [5.638, 3.132, 22.258], [2.137, 1.664, 20.869], [8.921, 8.067, 16.927], [5.634, 6.91, 20.861], [3.904, 5.543, 19.017], [2.131, 9.64, 20.668], [9.136, 4.389, 20.668], [2.137, 3.136, 22.254], [5.637, 1.661, 20.876], [3.814, 1.551, 17.466], [7.334, 3.0, 18.546], [9.134, 1.665, 20.872], [7.385, 0.547, 21.164], [0.397, 5.523, 18.937], [7.371, 8.253, 18.906], [5.624, 5.5, 16.998], [2.133, 8.38, 22.247], [2.224, 5.534, 17.024], [5.609, 4.119, 18.502], [0.383, 5.799, 21.146], [7.388, 4.423, 22.626], [9.128, 9.64, 20.671], [9.121, 4.141, 18.474], [0.464, 6.844, 17.13], [0.384, 7.229, 22.673], [4.977, 3.897, 14.704], [0.354, 8.326, 18.598], [9.158, 0.277, 16.956], [9.55, 8.949, 14.656], [10.285, 4.738, 14.627], [2.345, 9.153, 13.219]]}, "structure_after_r2SCAN": {"cell_angstrom": [10.5, 10.5, 28.0], "elements": "O O Si O Si O O O O O Si Si O O O O O O O Si O O Si O O O O O Si O O O O Si O Si O Si O O Si O O O Si O O O Si O Si Si Si Si Si O O O O O O O O O Si Si Si Si O Si O Si O O O Hf O O O O O O O Hf Hf O O O O O Hf Hf O O O O O O Hf Hf O O Hf O Hf O O Hf Hf O Hf Hf O O Hf O Hf O O Hf O O O O O O Hf O Hf O O Hf O O O Hf O Hf Hf O O Hf Hf O Tl O O Tl Tl Tl", "tags": "111011001000011111000100110010101011101010011011010000000011000001111111212212121112222111212211112111111221122112221222212122221122111211222112111111", "positions_angstrom": [[2.04, 3.373, 11.943], [10.223, 4.702, 9.59], [2.048, 0.652, 9.578], [2.556, 7.418, 8.777], [1.223, 1.928, 12.057], [7.684, 1.555, 13.271], [2.048, 0.667, 7.95], [3.734, 3.728, 6.017], [1.693, 9.575, 9.873], [0.396, 8.59, 7.733], [4.088, 7.032, 8.427], [5.14, 9.681, 6.898], [4.251, 5.845, 7.34], [2.05, 0.903, 12.912], [4.457, 10.032, 11.091], [8.203, 3.958, 12.463], [0.141, 7.389, 9.964], [0.829, 5.682, 11.735], [7.866, 5.01, 7.628], [4.957, 4.532, 6.701], [5.914, 10.472, 8.1], [8.232, 10.506, 9.304], [1.022, 4.642, 8.59], [4.654, 8.32, 7.637], [6.164, 1.434, 10.175], [6.561, 8.841, 10.327], [7.579, 8.41, 7.928], [7.849, 2.363, 8.367], [8.711, 2.412, 12.383], [9.134, 9.117, 5.856], [-0.24, 2.253, 12.767], [1.551, 3.405, 7.679], [7.174, 4.252, 9.996], [1.189, 8.236, 9.081], [6.317, 9.913, 12.884], [10.176, 5.997, 10.617], [4.962, 7.746, 12.18], [7.139, 3.821, 8.447], [3.504, 5.566, 11.834], [9.204, 5.132, 5.485], [2.164, 4.828, 11.296], [6.347, 9.361, 5.822], [3.873, 10.435, 6.225], [2.24, 4.851, 9.66], [5.64, 9.105, 11.647], [7.524, 7.031, 5.741], [6.147, 5.527, 11.915], [0.974, 1.497, 10.464], [2.306, 0.413, 6.367], [3.456, 1.449, 9.986], [7.704, 5.474, 6.079], [7.001, 9.549, 8.923], [0.225, 5.644, 5.872], [2.143, 3.384, 6.137], [7.676, 8.526, 6.303], [5.615, 3.677, 7.918], [6.231, 4.824, 5.673], [2.024, 1.841, 5.633], [4.861, 6.597, 9.781], [8.67, 1.998, 10.843], [0.423, 7.21, 5.416], [0.58, 5.734, 7.466], [1.295, 9.807, 5.701], [1.266, 4.502, 5.308], [0.193, 8.676, 6.141], [4.854, 6.339, 11.386], [7.557, 4.966, 11.383], [7.718, 1.473, 9.699], [8.672, 6.135, 11.17], [6.166, 0.981, 13.432], [5.075, 1.71, 12.398], [4.741, 1.117, 10.901], [7.475, 6.727, 20.674], [0.458, 2.565, 16.8], [5.725, 9.48, 22.447], [3.978, 8.191, 22.067], [2.21, 0.116, 18.84], [0.479, 4.207, 20.484], [0.501, 0.081, 16.821], [2.229, 1.797, 22.506], [-1.175, 6.622, 15.032], [5.652, 1.2, 14.902], [5.677, 5.343, 18.838], [7.481, 2.948, 22.072], [-1.273, 0.363, 20.973], [3.983, 4.199, 20.487], [-1.269, 1.797, 22.501], [0.62, 7.826, 16.808], [-1.253, 0.115, 18.824], [3.852, 0.081, 16.837], [7.476, 8.192, 22.066], [7.472, 9.211, 18.327], [2.222, 9.481, 22.442], [5.726, 7.039, 22.494], [3.864, 2.571, 16.717], [2.261, 8.095, 18.701], [2.225, 2.841, 18.664], [3.982, 7.803, 16.816], [5.727, 5.608, 20.967], [5.77, 1.335, 17.002], [5.722, 0.107, 18.714], [7.554, 2.54, 16.792], [3.987, 9.237, 18.35], [-1.264, 2.812, 18.669], [0.482, 9.198, 18.33], [2.224, 7.041, 22.493], [2.227, 4.236, 22.439], [0.462, 3.98, 18.359], [-1.263, 1.394, 17.257], [-1.278, 9.482, 22.438], [2.225, 5.61, 20.967], [5.722, 6.64, 17.272], [7.379, 5.348, 16.917], [5.731, 1.795, 22.508], [2.228, 0.363, 20.979], [-1.271, 4.238, 22.435], [2.254, 6.675, 17.301], [3.981, 9.45, 20.489], [0.478, 6.729, 20.669], [3.981, 2.945, 22.074], [0.48, 1.477, 20.685], [7.366, 7.84, 16.755], [3.977, 6.723, 20.677], [2.263, 5.361, 18.837], [0.474, 9.453, 20.484], [7.479, 4.202, 20.484], [0.48, 2.949, 22.07], [3.98, 1.474, 20.692], [2.193, 1.386, 17.273], [5.7, 2.829, 18.45], [7.478, 1.478, 20.688], [5.728, 0.36, 20.98], [-1.249, 5.326, 18.745], [5.72, 8.074, 18.68], [3.996, 5.317, 16.808], [0.476, 8.193, 22.063], [0.611, 5.325, 16.865], [3.978, 3.952, 18.328], [-1.274, 5.612, 20.962], [5.732, 4.236, 22.442], [7.471, 9.452, 20.487], [7.477, 3.941, 18.338], [-1.304, 6.616, 17.003], [-1.273, 7.042, 22.489], [4.11, 3.627, 14.526], [-1.279, 8.117, 18.459], [7.563, 0.069, 16.834], [8.889, 8.82, 14.5], [10.705, 4.777, 14.481], [2.311, 9.59, 14.251]]}, "run_times": ["melt and quench of 2 cells with the learned potential PET-MAD, 64 runs (150 atoms): 1,851 to 4,333 s each on 4 vCPUs (AMD EPYC, Intel Xeon).", "r²SCAN relaxation, 127 runs (150 atoms): 107 to 1,980 s each on 16 vCPUs (AMD EPYC, Intel Xeon).", "HSE06 single point, 4 runs (150 atoms): 478 to 861 s each on 16 vCPUs (AMD EPYC, Intel Xeon)."]}